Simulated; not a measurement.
{"formula": "BaBeTh2N4", "space_group": "Cmcm", "property": "relaxed structure and formation energy", "method": {"name": "r²SCAN", "program": "our DFT code", "known_error": "On compounds other than oxides and halides in our tests, it missed measured formation enthalpies by 0.06 eV per atom and volumes by 1.6% on average. Its competing phases and elements may have used any of our builds. Put on one zero, their energies agreed within 0.13 meV per atom in nine of ten, but about one magnetic run in fifty ended in another state."}, "notes": ["A learned potential took the relaxation's first steps, and DFT finished it. No distortion of lower symmetry was looked for, except any that an order of spins or orbitals brings, so the crystal may be unstable against one.", "The values with spin–orbit coupling rest on a further run, with no atom moved. All the others leave it out. In our tests on ThN and ThTe, the coupling raised the formation energy by 0.01 eV per atom in our DFT code, but by 0.06 and 0.03 in VASP.", "The hull is built from a list of measured and predicted phases of these elements, in the same method. Most of those were relaxed by a learned potential and then loosely by DFT, which in a few left the potential's cell as it was.", "In our tests the cohesive energies of Th to Cm missed by up to 1 eV per atom.", "A label such as N1 counts that element's sites, in the structure's order.", "The formation energy is relative to bcc Ba, hcp Be, fcc Th and N₂ molecules.", "Our list of phases has no other structure of this formula, so none was compared.", "Thorium has no stable isotope, so this crystal is radioactive.", "The gap in r²SCAN is typically 20 to 30% too narrow, by our tests.", "With spin–orbit coupling a gap in r²SCAN is usually too narrow, so it needn't be nearer the real one than the gap without."], "structure": {"cell": {"a": 3.704, "b": 12.376, "c": 11.62}, "sites": [["Ba", "4c", 0, 0.0937, 0.25], ["Be", "4c", 0, 0.8072, 0.25], ["Th", "8f", 0, 0.3671, 0.0579], ["N", "4a", 0, 0, 0], ["N", "4c", 0, 0.4112, 0.25], ["N", "8f", 0, 0.2505, 0.6199]], "relaxed_in": "r²SCAN", "before_relaxation": {"source": "a calculated one from the Alexandria database", "space_group": "Cmcm", "cell": {"a": 3.712, "b": 12.406, "c": 11.653}, "sites": [["Ba", "4c", 0, 0.0943, 0.25], ["Be", "4c", 0, 0.8094, 0.25], ["Th", "8f", 0, 0.3669, 0.0578], ["N", "4a", 0, 0, 0], ["N", "4c", 0, 0.4105, 0.25], ["N", "8f", 0, 0.25, 0.6195]]}}, "values": {"formation_energy_eV_per_atom": -1.513, "energy_above_hull_meV_per_atom": 7, "cohesive_energy_eV_per_atom": 6.12, "band_gap_eV": 1.19, "gap_is_direct": false, "least_direct_gap_eV": 1.56, "density_g_per_cm3": 8.31, "volume_Å3_per_atom": 16.65, "magnetic_order": "none", "formation_energy_with_spin_orbit_eV_per_atom": -1.515, "band_gap_with_spin_orbit_eV": 0.9, "least_direct_gap_with_spin_orbit_eV": 1.32, "dimensions_of_bonding": 3, "is_polar": false, "nearest_neighbours_Å": {"Be–N": 1.67, "Th–N": 2.3, "Ba–N": 2.92}, "neighbours": {"Ba": "8 N (2 at 2.92, 4 at 3.07 and 2 at 3.13 Å)", "Be": "4 N (2 at 1.67 and 2 at 2.26 Å, the nearest two 129° apart) [BeN₄ tetrahedron, uneven bonds, angles 104 to 129°]", "Th": "6 N at 2.30 to 2.57 Å, 2 Be at 2.99 Å and 5 Th (1 at 3.55, 2 at 3.69 and 2 at 3.70 Å) [ThN₆ octahedron, uneven bonds, angles 82 to 99°]", "N1": "4 Th at 2.57 Å and 2 Ba at 3.13 Å", "N2": "2 Be at 2.26 Å, 2 Th at 2.30 Å and 2 Ba at 2.92 Å", "N3": "1 Be at 1.67 Å, 3 Th (2 at 2.46 and 1 at 2.52 Å) and 2 Ba at 3.07 Å"}, "shortest_distances_of_other_pairs_Å": {"Ba–Be": 3.23, "Ba–Ba": 3.7, "Be–Be": 3.7}, "lowest_mixture_of_other_formulas": [{"formula": "Th3N4", "space_group": "R-3m", "share_of_atoms": 0.438, "formation_energy_eV_per_atom": -1.84, "structure_is_from": "the Materials Project"}, {"formula": "BaBe2N2", "space_group": "I4/mcm", "share_of_atoms": 0.312, "formation_energy_eV_per_atom": -1.147, "structure_is_from": "the Materials Project"}, {"formula": "BaThN2", "space_group": "P6_3/mmc", "share_of_atoms": 0.25, "formation_energy_eV_per_atom": -1.425, "structure_is_from": "the Materials Project"}], "energy_above_that_mixture_meV_per_atom": 7}, "notes_on_the_results": {"notes": ["Through its 8 N, Ba shares faces with 2 Ba, edges with 3 Be and 10 Th, and corners with 2 Ba, 2 Be and 4 Th. Through its 4 N, Be shares edges with 3 Ba and 4 Th, and corners with 2 Ba, 2 Be (Be–N–Be 110°) and 2 Th. Through its 6 N, Th shares edges with 5 Ba, 2 Be and 5 Th, and corners with 2 Ba, 1 Be and 3 Th (Th–N–Th 152 to 180°).", "The relaxed crystal is itself among the listed phases, one from Alexandria.", "No moments survive from a start with parallel spins.", "The band gap is indirect, from the zone-boundary point k = (0.5, 0.5, 0.5) to the zone-boundary point k = (0, 1, 0). The least direct gap lies at the zone-boundary point k = (0, 1, 0). Here k is in the reciprocal axes of the conventional cell."]}, "run_times": {"relaxation_and_ground_state": ["The learned potential PET-MAD, first guess at the structure, which DFT may not use (16 atoms): 14 s on 4 vCPUs (AMD EPYC).", "Our DFT code, r²SCAN single point, 3 runs (16 atoms): from 10 s (24 k-points) to 18 s (180 k-points) on 4 vCPUs (AMD EPYC), summing to 46 s.", "Our DFT code, r²SCAN relaxation (16 atoms, 40 k-points, 7 steps): 20 s on 4 vCPUs (AMD EPYC).", "Our DFT code, r²SCAN single point with band energies (16 atoms, 48 k-points, bands at 50 k-points): 13 s on 16 vCPUs (Intel Xeon).", "Our DFT code, r²SCAN single point with band energies, 2 runs (16 atoms, 48 k-points): 12 s (bands at 14 k-points) and 15 s (bands at 8 k-points) on 4 vCPUs.", "Our DFT code, r²SCAN+SOC single point with band energies, 2 runs (16 atoms, 24 k-points): 8 s (bands at 12 k-points) and 17 s (with a search for the band edges over many further k-points) on 16 vCPUs (AMD EPYC).", "Together these used 17 vCPU-minutes."]}}